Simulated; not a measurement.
{"formula": "PbTiO3", "space_group": "P2_1/m", "property": "lattice thermal conductivity", "of": {"temperature_K": 300}, "method": {"name": "harmonic phonons by finite displacements in r²SCAN+rVV10", "program": "Our DFT code for the forces and phonopy 4.13 for the interpolation, with our own scripts for the force constants and sums", "known_error": "In our tests of r²SCAN, 11 of 136 crystals with a measured structure had an imaginary mode, and in 7 crystals whose lowest mode was at 20i to 73i cm⁻¹, VASP's lay within 9 cm⁻¹ of it."}, "notes": ["The vibrations are calculated without spin–orbit coupling, which can shift them with such heavy atoms.", "The remaining notes are on the crystal's structure and ground state.", "The gap in r²SCAN+rVV10 is typically 20 to 30% too narrow, by our tests."], "caution": "Some of these results are doubtful; see the notes after them.", "structure": {"cell": {"a": 3.758, "b": 5.874, "c": 6.321, "beta": 95.09}, "sites": [["Pb", "2e", 0.0807, 0.25, 0.356], ["Ti", "2e", 0.5022, 0.25, 0.9393], ["O", "2e", 0.0045, 0.25, 0.999], ["O", "4f", 0.469, 0.5114, 0.7778]], "relaxed_in": "r²SCAN+rVV10", "starting_structure": "a calculated one from the Alexandria database"}, "values": {"conductivity_W_per_m_K": null}, "ground_state": {"method": "r²SCAN+rVV10", "program": "our DFT code", "energy_above_hull_meV_per_atom": 96, "magnetic_order": "none"}, "notes_on_the_results": {"notes": ["No conductivity was calculated, since the Boltzmann equation needs every phonon to be real.", "There are imaginary modes at 4 of the 8 wavevectors that were calculated. The lowest calculated mode is 80i cm⁻¹ at Γ. It has 87% of its kinetic energy on O. O moves furthest. So the crystal would distort at 0 K, unless zero-point motion prevents it. Heat can make such a structure stable, which harmonic phonons can't show.", "The remaining notes are on the crystal's structure and ground state.", "The crystal lies 96 meV per atom above another structure of this formula, a measured one (COD 2107521) in space group P4mm."]}, "run_times": {"this_property": ["Our DFT code, r²SCAN+rVV10 single point, 19 runs (10 atoms, 128 k-points): 7 to 11 s each on 4 vCPUs (AMD EPYC), summing to 3.2 min.", "Our DFT code, r²SCAN+rVV10 single point, 59 runs (20 atoms): from 6 s to 29 s (both of those: 64 k-points) on 16 vCPUs, summing to 11 min.", "Our DFT code, r²SCAN DFPT permittivity and Born charges with their ground state (10 atoms, 60 k-points, further k-points of its own for the field's response): 5 s on 16 vCPUs (AMD EPYC).", "phonopy, phonon spectrum and thermal properties from given force constants (10 atoms): 3 s on 4 vCPUs (AMD EPYC).", "phonopy, phonon density of states from given force constants (10 atoms): 2 s on 4 vCPUs (AMD EPYC).", "Together these used 3.1 vCPU-hours."]}}